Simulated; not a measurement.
{"step": "CH2C* → CH2* + C*", "face": "Ir(111)", "about": "Part of a network of reactions for the thermal atomic layer deposition of Ir on itself. The slab was cut from the crystal at rev-vdW-DF2's lattice (a = 3.859 Å), and is 11.1 Å thick, with its lowest 67% of atoms held. In rev-vdW-DF2's tests of this slab with Cl, CO and an adatom, a finer k-mesh than the energies' moved an energy of adsorption by up to 0.02 eV (1.0%), a wider cell (where the site was the same) by 0.05 eV (2.3%), and more held layers by 0.06 eV (2.9%), where the percentages are of those energies' mean size.", "method": "Plane-wave PAW DFT in our DFT code. rev-vdW-DF2 made the structures and vibrations, from starts that learned potentials proposed, and r²SCAN+rVV10, optB88-vdW and RPBE are single points on those structures. optB88-vdW is close kin to rev-vdW-DF2, so their agreement shows little, and RPBE has no dispersion, so it binds large fragments too weakly. A star marks what is adsorbed. Each fragment is alone in its cell on a clean face, where a film that grows is crowded and rough. Energies are electronic, with no zero-point energy unless they say so. The slab is Ir96, with its lowest 64 atoms held, in a cell of 1.03 nm² by 27.5 Å, with a dipole correction. Its k-mesh is 2×2 shifted for structures and 3×3 shifted for energies, which are extrapolated from a Gaussian smearing of 0.2 eV. Each energy had a search for lower electronic states. rev-vdW-DF2's also tested for a magnet, and the other methods have spin only where it found one. Wavenumbers are with the slab held still, so by the reduced mass the stretch of a bond to one of its atoms is too low, by up to about half where that atom is much the lighter. Reactants and products are each at their lowest found, and apart, from runs that aren't among those timed here. Atoms count as bonded within 1.22 times the sum of their covalent radii plus 0.1 Å, and hollows of different stacking aren't told apart.", "search": "The learned potential PET-MAD began 18 scans and 40 guesses with the bonds half made, and refined the lowest, which it also tried at 24 other places. Another learned potential climbed from 32 copies of the lowest tops. DFT tried 4 of the lowest paths, and a lower one may exist. Moves between sites and conformers are taken to be faster than the step. One calculator jumped between all these structures, which is the likely cause of any warning on its trajectory's energy.", "known_errors": ["Against 15 barriers of small molecules on Ru, Rh, Ir and NiAl, derived from measurements (three are those of functionals that match molecular beams, one of them RPBE), the mean absolute error was 0.41 eV (46% of the mean size) in rev-vdW-DF2, 0.50 (55%) in r²SCAN+rVV10, 0.35 (39%) in optB88-vdW and 0.16 (18%) in RPBE. On average rev-vdW-DF2 put the 7 from the gas 0.56 eV (77%) too low, the 5 splittings on the surface 0.29 eV (31%) too low and the 3 recombinations 0.28 eV (22%) too high. In rev-vdW-DF2, 29 differences between them of over 0.2 eV (0.87 on average) were 58% off, and 86% had the right sign. So rev-vdW-DF2 missed our pass mark (0.2 eV and 25%, with differences under 50% off and 85% right in sign). RPBE met it. Trends between faces are barely tested. No measured case had a halogen, a precursor or a large ligand, or was on Mo or a silicide.", "A random 162 steps were searched again on PET-MAD alone, about three times as hard and from another seed. In rev-vdW-DF2 its top was over 0.1 eV lower (about 14% of a typical barrier) in 24, and that much higher in 11. Only 10 of the lower ones were converged saddles that lead to the products, and those were at most 0.5 eV lower.", "As a test of the program alone, VASP made r²SCAN+rVV10 single points on the same structures for 1099 steps of smaller fragments without spin. Its barriers differed from our DFT code's by a mean 0.004 eV (0.6% of their mean size), and by at most 0.03."], "outcome": "The top is a saddle that was converged on DFT's forces, with a negative curvature along its mode. DFT relaxations from its two sides gave the structures before and after it. Those could stop at 0.05 eV/Å, so either may be a shelf and no true minimum.", "top_above_the_reactants_eV": {"rev-vdW-DF2": 1.86, "r²SCAN+rVV10": 1.92, "optB88-vdW": 1.91, "RPBE": 1.94, "range": "0.08 eV, 4% of their mean size (0.06 eV without RPBE)"}, "reaction_energy_eV": {"rev-vdW-DF2": 0.69, "r²SCAN+rVV10": 0.63, "optB88-vdW": 0.71, "RPBE": 0.77, "range": "0.14 eV, 20% of their mean size (0.08 eV without RPBE)", "signs": "agree"}, "rates": {"about": "By transition-state theory, at kT/h over the highest in free energy of the top and the two sides, with no tunnelling, diffusion or count of equivalent paths. Where two fragments meet, a constant is per site, and is to be multiplied by both coverages. The adsorbate's atoms vibrate harmonically on a rigid slab, with imaginary modes and those under 50 cm⁻¹ raised to that, which understates the entropy of what is loosely bound.", "°C": [200, 300, 400], "forward": {"rev-vdW-DF2_zero_point_change_to_the_top_eV": -0.09, "rev-vdW-DF2_prefactor_over_the_top_at_300_°C_per_s": "9.3e+12", "log10_rate_constant_per_s": {"rev-vdW-DF2": [-5.9, -2.6, -0.2], "r²SCAN+rVV10": [-6.5, -3.1, -0.6], "optB88-vdW": [-6.5, -3.0, -0.6], "RPBE": [-6.8, -3.3, -0.8], "range": [0.9, 0.7, 0.6], "range_without_RPBE": [0.6, 0.5, 0.4]}}, "backward": {"rev-vdW-DF2_zero_point_change_to_the_top_eV": -0.02, "rev-vdW-DF2_prefactor_over_the_top_at_300_°C_per_s": "6.3e+12", "log10_rate_constant_per_s": {"rev-vdW-DF2": [0.5, 2.7, 4.2], "r²SCAN+rVV10": [-0.7, 1.7, 3.4], "optB88-vdW": [0.2, 2.4, 4.0], "RPBE": [0.5, 2.6, 4.2], "range": [1.2, 1.0, 0.8], "range_without_RPBE": [1.2, 1.0, 0.8]}}}, "in_rev-vdW-DF2": {"apart": {"CH2C*": "C to 3 Ir; C to 1 Ir", "CH2*": "C to 2 Ir", "C*": "C to 3 Ir"}, "along_the_path": {"before": {"eV_against_the_top_on_the_structures_mesh": -1.84, "parting_C1–C2_Å": 1.42, "bonded": "C to 3 Ir; C to 1 Ir"}, "top": {"eV_against_the_top_on_the_structures_mesh": 0.0, "parting_C1–C2_Å": 1.89, "bonded": "C to 3 Ir; C to 2 Ir"}, "after": {"eV_against_the_top_on_the_structures_mesh": -1.61, "parting_C1–C2_Å": 2.89, "bonded": "C to 3 Ir (×2); H to 1 Ir"}}, "at_the_top": {"bonds_to_the_slab_Å": {"C1–Ir(s)": [1.96, 1.98, 2.01], "C2–Ir(s)": [2.14, 2.27]}, "own_bonds_Å": {"C1–C2": 1.89, "C2–H3": 1.1, "C2–H4": 1.1}, "bader_charge_e": -0.5, "bader_charges_e": {"C1": -0.44, "C2": -0.24, "H3": 0.11, "H4": 0.07}, "work_function_eV": {"clean": 5.75, "with_it": 5.37}, "d_band_centre_of_the_bonded_atoms_when_clean_eV": -2.13, "largest_move_of_a_slab_atom_Å": 0.16, "wavenumbers_cm-1": "434i 202 346 493 532 555 605 780 898 1331 2950 3031", "structure_Å": "C1 0.00 0.00 1.13; C2 1.20 1.29 1.80; H3 1.62 0.53 2.47; H4 0.82 2.13 2.40; Ir(s) -1.53 -0.82 0.12; Ir(s) 1.30 -0.93 0.00; Ir(s) -0.19 1.64 0.04; Ir(s) 2.54 1.55 0.16"}}, "notes": ["Past the top further bonds part, to give CH* + C* + H*, so the path doesn't end at the equation's products, and any backward rate follows only from detailed balance."], "run_times": ["a search for a fragment's poses with the learned potential PET-MAD (100 atoms): 146 s on 16 vCPUs (AMD EPYC).", "a search for a step's saddles with the learned potential PET-MAD (100 atoms): 966 s on 16 vCPUs (AMD EPYC).", "rev-vdW-DF2 search for a saddle and its ends in our DFT code, with the learned potential PET-MAD choosing the steps, 2 runs (100 atoms): 1,462 to 1,497 s each on 16 vCPUs (AMD EPYC, Intel Xeon).", "rev-vdW-DF2 relaxation of a slab in our DFT code (96 atoms): 58 s on 16 vCPUs (AMD EPYC).", "rev-vdW-DF2 single point on a slab in our DFT code, with a search for lower electronic states, 3 runs (96 to 100 atoms): 30 to 457 s each on 16 vCPUs (AMD EPYC).", "r²SCAN+rVV10 single point on a slab in our DFT code, with a search for lower electronic states, 2 runs (96 to 100 atoms): 206 to 210 s each on 16 vCPUs (AMD EPYC).", "optB88-vdW single point on a slab in our DFT code, with a search for lower electronic states, 2 runs (96 to 100 atoms): 52 to 53 s each on 16 vCPUs (AMD EPYC).", "RPBE single point on a slab in our DFT code, with a search for lower electronic states, 2 runs (96 to 100 atoms): 39 to 48 s each on 16 vCPUs (AMD EPYC).", "searches for saddles and their ends with a learned potential, and not DFT (100 atoms): 14 s on one shared H100.", "rev-vdW-DF2 force constants of an adsorbate by finite differences in our DFT code (100 atoms): 535 s on 16 vCPUs (AMD EPYC)."]}